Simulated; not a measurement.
{"formula": "Ti2MoIr", "space_group": "P4/mmm", "property": "plasma frequency and Fermi velocity", "method": {"name": "r²SCAN", "program": "The DFT code and BoltzTraP2 26.3.1", "known_error": "In our tests on 28 metals, its plasma frequencies missed the measured ones by 13% in the median and were mostly too high, most of all in the magnets Fe and FeSn, at 1.7 and 2.6 times the measured."}, "notes": ["BoltzTraP2 interpolated the bands from 1980 irreducible k-points. The sums over the Fermi surface are at 300 K, without spin–orbit coupling. The plasma frequency is Drude's, unscreened. All electrons are taken to have one mean free path λ, which isn't calculated. Correlations that make electrons heavier are left out."], "values": {"plasma_frequency_eV": 5.38, "rms_fermi_velocity_1e5_m_per_s": 5.03, "resistivity_times_mean_free_path_1e-16_ohm_m2": 9.98, "lowest_plasma_frequency_eV": 5.0, "highest_plasma_frequency_eV": 6.08, "resistivity_times_mean_free_path_along_best_axis_1e-16_ohm_m2": 7.91, "resistivity_times_mean_free_path_along_worst_axis_1e-16_ohm_m2": 11.5}, "structure": {"cell": {"a": 4.423, "c": 3.083}, "sites": [["Ti", "2e", 0, 0.5, 0.5], ["Mo", "1a", 0, 0, 0], ["Ir", "1c", 0.5, 0.5, 0]], "relaxed_in": "r²SCAN", "starting_structure": "a calculated one from the Open Quantum Materials Database"}, "ground_state": {"method": "r²SCAN", "program": "dft", "energy_above_hull_meV_per_atom": 15, "magnetic_order": "none"}, "notes_on_the_results": {"notes": ["The plasma frequency is 5.00 eV in the ab plane and 6.08 along c, with a root mean square of 5.38. On their own k-mesh, these sums have 0.66 states per eV and atom at the Fermi level.", "The resistivity times λ is 11.5 × 10⁻¹⁶ Ω m² in the ab plane and 7.91 along c, with a harmonic mean of 9.98.", "The remaining notes are on the crystal's structure and ground state.", "The crystal lies 15 meV per atom above another structure of this formula, one from the Materials Project in space group Fm-3m."]}, "run_times": {"this_property": ["r²SCAN single point with band energies, 6 runs (4 atoms, 784 k-points): from 7 s (bands at 135 k-points) to 13 s (bands at 756 k-points) on 4 vCPUs (AMD EPYC), summing to 61 s.", "r²SCAN single point with band energies (4 atoms, 784 k-points, bands at 1,980 k-points): 10 s on 16 vCPUs (AMD EPYC).", "BoltzTraP2, band interpolation and Boltzmann transport, 4 runs (4 atoms, 5 bands): from 10 s (756 irreducible k-points) to 30 s (1,980 irreducible k-points) on 4 vCPUs (AMD EPYC), summing to 63 s.", "Together these used 11 vCPU-minutes."]}}